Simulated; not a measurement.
{"formula": "Zn0.375Mg0.625GeO3", "space_group": "R-3", "property": "random alloy", "of": {"alloy": "Zn1-xMgxGeO3", "x": 0.625}, "method": {"name": "r²SCAN on a special quasirandom cell of 120 atoms, at 0 K and without the entropy of mixing; the gap is HSE06's without spin–orbit coupling, self-consistent on one k-point, plus what a dense mesh adds in the end members, and with degenerate band edges averaged", "program": "The DFT code, and icet 4.0 for the arrangement", "known_error": "In our tests on crystals other than halides to which it gave 4 to 6 eV, HSE06 missed 14 measured band gaps by 0.4 eV on average, nearly always too narrow, and 28 edges of absorption by as much, either way."}, "notes": ["The distances are means over each shared site's 6 nearest atoms.", "The formation energy is relative to hcp Mg, hcp Zn, diamond Ge and O₂ molecules.", "Coordinates of k are in the reciprocal axes of the conventional cell."], "caution": "Some of these results are doubtful; see the notes after them.", "structure": {"cell": {"a": 4.951, "c": 13.798}, "sites": [[{"Zn": 0.375, "Mg": 0.625}, "6c", 0, 0, 0.1382], ["Ge", "6c", 0, 0, 0.3453], ["O", "18f", 0.0166, 0.3762, 0.9231]], "relaxed_in": "r²SCAN", "starting_structure": "one between the relaxed ZnGeO3 and MgGeO3, both begun in the structure of ZnGeO3, which is a calculated one from the Materials Project"}, "values": {"band_gap_eV": 5.2, "band_gap_with_spin_orbit_eV": 5.2, "gap_type": null, "bowing_at_this_x_eV": null, "end_members_gaps_in_this_structure_eV": {"ZnGeO3": 4.42, "MgGeO3": 5.94}, "mixing_energy_meV_per_atom": -1.0, "interaction_parameter_eV_per_shared_site": -0.021, "formation_energy_eV_per_atom": -2.124, "density_g_per_cm3": 5.45, "volume_Å3_per_atom": 9.76, "volume_above_vegards_law_percent": 0.0, "mean_nearest_neighbour_distances_Å": {"Zn–O": 2.14, "Mg–O": 2.1}}, "ground_state": {"method": "r²SCAN", "program": "dft", "energy_above_hull_meV_per_atom": 15}, "notes_on_the_results": {"notes": ["The valence top has only 39% of its weight near k = (0.3, −0.13, 0.26), unlike an end member's, so the gap counts as neither direct nor indirect. It may be narrower in a larger cell.", "The bowing has no value, since a band edge is unlike the end members'. Taken as they stand, the gaps would give 0.75 eV.", "Among measured and predicted phases the hull is of MgZnGeO4 (P4_122), MgGeO3 (C2/c) and GeO2 (P4_2/mnm), and lies 16 meV per atom below the end members in this structure, from which the mixing energy is taken.", "The structure is the supercell's average, in ZnGeO3's symmetry, and the atoms lie up to 0.09 Å from its sites. A learned potential took the relaxation's first steps, and DFT finished it."]}, "run_times": {"this_property": ["r²SCAN single point, 2 runs (10 atoms): 12 s (98 k-points, spin-polarised) and 21 s (432 k-points) on 4 vCPUs (AMD EPYC).", "r²SCAN relaxation (10 atoms, 98 k-points, 6 steps): 7 s on 4 vCPUs (Intel Xeon 6975P-C).", "r²SCAN single point with band energies, 3 runs (10 atoms, 98 k-points): from 5 s (bands at 22 k-points) to 12 s (bands at 139 k-points) on 4 vCPUs (AMD EPYC), summing to 23 s.", "The learned potential PET-MAD, first guess at the structure, which DFT may not use (10 atoms): 19 s on 4 vCPUs (AMD EPYC).", "r²SCAN single point, 4 runs (10 atoms): from 5 s (96 k-points) to 6 s (432 k-points) on 4 vCPUs (AMD EPYC), summing to 22 s.", "r²SCAN relaxation (10 atoms, 100 k-points, 4 steps): 6 s on 4 vCPUs (AMD EPYC).", "r²SCAN relaxation (120 atoms, 2×2×2 k-mesh, 4 steps): 51 s on 16 vCPUs (AMD EPYC).", "r²SCAN single point with band energies, 4 runs (10 atoms): from 3 s (12 k-points, bands at 4 k-points) to 11 s (100 k-points, bands at 139 k-points) on 4 vCPUs (AMD EPYC), summing to 22 s.", "r²SCAN single point with band energies (120 atoms, 1 k-point, bands at 10 k-points): 44 s on 16 vCPUs (AMD EPYC).", "The learned potential PET-MAD, relaxations of the shaken end members, with the choice of their supercell (120 atoms): 38 s on 4 vCPUs (Intel Xeon).", "HSE06 single point with band energies, 4 runs (10 atoms, bands at 4 k-points): from 12 s to 16 s (both of those: 4×4×4 k-mesh) on 16 vCPUs (AMD EPYC), summing to 55 s.", "icet and the learned potential PET-MAD, search for a special quasirandom structure, and its relaxation to start DFT from (120 atoms): 30 s on 4 vCPUs (Intel Xeon).", "r²SCAN+SOC single point with band energies, 2 runs (10 atoms, 12 k-points, bands at 4 k-points): 6 s each on 4 vCPUs (AMD EPYC).", "HSE06 single point with unfolded bands (120 atoms, 1 k-point, bands at 4 k-points): 27 min on 16 vCPUs (AMD EPYC).", "Together these used 8.1 vCPU-hours.", "Its runs, timed or not, include those on its pure end members."]}}